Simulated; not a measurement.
{"film": "amorphous In–Ga oxide (In:Ga = 1:2)", "defect": "two H in an oxygen vacancy", "method": "Plane-wave PAW DFT in VASP 6.6.1, with the potentials In_d, Ga_d_GW, Zn, O and H, at 450 eV, in a periodic amorphous cell of about 72 metal atoms, made self-consistent at the one k-point (¼, ¼, ¼). Each run begins with a rough one in PBEsol, which in a charged cell gives a BRMIX warning, as it starts from neutral atoms. Every run is a single point at a structure that r²SCAN relaxed in our DFT code, in a cell that a learned potential had quenched. A defect's structure is a minimum from a search about one site. It needn't be the lowest there, nor its charge the stable one. The cell has one defect for about 100 O, and a uniform background cancels any charge. Its O are matched to the perfect film's by the least movement, which also names any vacant site, and a distance from the defect is from the nearest of that site and its H. r²SCAN and LAK are meta-GGAs, and HSE06 is a screened hybrid. A quadrupole coupling, as NMR sees it, is C_Q = eQV_zz/h, where V_zz is the largest principal value in size of the electric field gradient at the nucleus, with the atoms at rest and no spin. η is that tensor's asymmetry, from 0 to 1, and near 1 the sign of C_Q means little. Q is 2.85783 for ²H, −25.58 for ¹⁷O, 772 for ¹¹⁵In, 107 for ⁷¹Ga and 122 for ⁶⁷Zn, in mb (Pyykkö, Mol. Phys. 116, 1328, 2018), the last good to 8%. The cores are frozen, so their polarisation is left out. The atoms described are any H, any hydroxyl's O, the nearest metal to any H on metal and, where electrons are trapped, the nearby metal or pair of metals whose spheres gain most s electrons in r²SCAN. Beside an H, those must also match the metals that hold the electrons in our DFT code. If that leaves no O or no metal, the most changed one is added, which is that within 4 Å whose 1s level the defect moves most, up or down. In, Ga and Zn count as bonded to O within 2.65, 2.35 and 2.5 Å, and to H within 2.45, 2.2 and 2.25, and H to O within 1.3.", "film's_making": "The film is modelled by 8 cubic, periodic and stoichiometric cells of 180 atoms, with no surface and no hydrogen of their own. A learned potential cooled each from a melt, at 10 K/ps from 1,900 to 700 K, at no pressure. r²SCAN relaxed the cells to zero pressure, though a cube keeps a shear stress of about 1 GPa, and aged them: it put a vacancy (neutral, and +2) or a proton at each O, or a hydride beside each metal atom, relaxed, undid that and relaxed again, and kept any form that was over 0.04 eV lower with no O–O or metal–metal bond. A wider search can still find lower ones. A sputtered or ALD film isn't made so, and its structure may differ.", "known_errors": "Against PySCF's r²SCAN with all electrons in 11 small molecules, the gradients at In, Ga and Zn were on average 10 to 12% too small with the usual potentials, and 2 to 4% with semicore ones, which free the next s and p shells. With either they were about 4% too small at O, and 3% too large at H. In four cells of amorphous InGaZnO₄, semicore potentials raised In's by 10%, Ga's by 9% and Zn's by 4%. No value here is corrected for that. In five defects' cells with the usual potentials, a cutoff of 600 eV or four k-points moved an element's in r²SCAN by under 1% on average. No larger cell was tried, and no second code has repeated a film.", "lab_check": "Against seven measured couplings of Zn, Ga and O in crystalline oxides and hydroxides, r²SCAN's median miss was 20%, which misses our bar of 15%, LAK's 20% and HSE06's 18%. r²SCAN's were 20 to 26% too small at three Ga, 43% at the one Zn, and up to 17% too large at three O. With semicore potentials, which we tried afterwards, its median miss was 18%. We found none at In or H, or in a film.", "series": "Quadrupole couplings: pairs of H in oxygen vacancies in amorphous In–Ga oxide (In:Ga = 1:2)", "cell": {"name": "cell 8, site 95", "atoms_with_no_defect": "In24 Ga48 O108", "side_Å": 13.18, "film's_density_g/cm³": 5.82}, "charge": "0", "hydrogen_is": "two H on metals", "metals_about_the_vacant_site_in_the_perfect_film": "In2Ga", "atoms_within_4_Å_of_the_defect_or_described_below,_by_their_numbers_in_this_cell,_xyz_in_Å": "the vacant site: 0.40 -0.17 0.24; H 179: 0.00 0.00 0.00; H 180: 1.32 0.22 2.18; Ga 41: -0.02 0.73 -1.35; Ga 37: 2.13 1.42 1.56; Ga 46: 0.54 -1.60 3.35; O 125: -0.92 -0.53 3.13; O 132: 3.60 -0.17 1.13; O 103: 0.95 2.86 2.17; O 124: -0.24 -1.23 -2.42; O 102: 1.37 -2.51 1.91; In 17: 2.68 -1.89 0.43; O 134: -0.17 2.75 -0.76; O 82: -1.47 -2.46 0.46; O 86: 2.41 1.87 -0.21; O 152: -2.95 0.29 0.10; O 145: 3.60 2.11 2.60; O 87: 2.67 -1.11 -1.48; O 143: 1.56 -1.27 4.80; Ga 62: -1.28 -2.39 -1.36; In 16: -2.41 -0.94 1.68; O 95: 1.33 1.18 -2.55; O 176: -1.49 1.31 -2.44; O 144: -1.90 1.66 1.97; O 83: 1.74 1.92 4.96; Ga 36: 4.68 -0.10 2.58; Ga 70: 0.71 3.05 4.00; Ga 39: 1.51 -2.01 -2.56; Ga 63: 3.45 1.94 4.51; Ga 28: -1.84 1.03 3.74; In 23: -0.87 3.32 1.25; O 106: 1.12 -3.42 -1.41; Ga 65: 1.60 3.07 -1.46; In 0: 3.49 0.87 -1.75; O 150: 4.48 0.40 4.40; Ga 32: -1.89 3.01 -1.66; O 166: -2.89 -1.66 -2.06; O 122: 4.52 -1.93 3.17", "nuclei": [{"nucleus": "²H of atom 179", "is": "an H on metal", "neighbours_(and_how_many_O_each_metal_has)": "Ga at 1.53 Å (4 O); nearest O at 2.72 and 2.86 Å", "C_Q_MHz": {"r²SCAN": 0.08, "LAK": 0.083, "HSE06": 0.08}, "η": {"r²SCAN": 0.02, "LAK": 0.03, "HSE06": 0.02}}, {"nucleus": "²H of atom 180", "is": "an H on metal", "neighbours_(and_how_many_O_each_metal_has)": "Ga at 1.58 Å (4 O); nearest O at 2.54 and 2.54 Å", "C_Q_MHz": {"r²SCAN": 0.079, "LAK": 0.083, "HSE06": 0.081}, "η": {"r²SCAN": 0.02, "LAK": 0.02, "HSE06": 0.02}}, {"nucleus": "¹⁷O of atom 132", "is": "the most changed O within 4 Å", "neighbours_(and_how_many_O_each_metal_has)": "Ga at 1.80 Å (4 O), In at 2.07 Å (4 O), Ga at 2.21 Å (4 O)", "from_the_defect_Å": 2.54, "in_the_perfect_film": "Ga at 1.85 Å (4 O), Ga at 1.88 Å (4 O), In at 2.10 Å (5 O)", "moved_from_there_Å": 0.91, "in_the_perfect_film_in_r²SCAN": {"C_Q_MHz": 5.19, "η": 0.39}, "C_Q_MHz": {"r²SCAN": -4.43, "LAK": -4.15, "HSE06": -4.65}, "η": {"r²SCAN": 0.82, "LAK": 0.79, "HSE06": 0.81}}, {"nucleus": "⁷¹Ga of atom 41", "is": "the nearest metal to an H on metal", "neighbours": "O at 1.86, 1.92, 2.11 and 2.25 Å; H at 1.53 Å; nearest metal Ga at 2.85 Å", "from_the_defect_Å": 1.53, "in_the_perfect_film": "O at 1.82, 1.85, 1.91, 2.12 and 2.16 Å; nearest metal Ga at 2.88 Å", "moved_from_there_Å": 0.21, "in_the_perfect_film_in_r²SCAN": {"C_Q_MHz": -27.0, "η": 0.73}, "C_Q_MHz": {"r²SCAN": -42.9, "LAK": -43.0, "HSE06": -44.0}, "η": {"r²SCAN": 0.49, "LAK": 0.51, "HSE06": 0.5}}, {"nucleus": "⁷¹Ga of atom 37", "is": "the nearest metal to an H on metal", "neighbours": "O at 1.84, 1.92, 1.96 and 2.21 Å; H at 1.58 Å; nearest metal Ga at 3.14 Å", "from_the_defect_Å": 1.58, "in_the_perfect_film": "O at 1.80, 1.83, 1.88 and 1.88 Å; nearest metal Ga at 3.15 Å", "moved_from_there_Å": 0.48, "in_the_perfect_film_in_r²SCAN": {"C_Q_MHz": 21.9, "η": 0.43}, "C_Q_MHz": {"r²SCAN": -25.4, "LAK": -25.6, "HSE06": -26.1}, "η": {"r²SCAN": 0.35, "LAK": 0.36, "HSE06": 0.35}}], "other_atoms_within_4_Å": {"columns": "the atom (and its neighbours), its distance from the defect in Å, C_Q in MHz in the perfect film in r²SCAN, the same here in r²SCAN, LAK and HSE06, and η here in r²SCAN", "rows": ["Ga 46 (4 O) 2.30 -17.9 20.6 21.0 21.4 0.51", "O 125 (InGa2) 2.54 5.56 6.33 5.98 6.53 0.16", "O 103 (InGa2) 2.66 5.66 5.19 4.78 5.44 0.22", "O 124 (InGa3) 2.72 3.48 2.84 2.64 3.01 0.56", "O 102 (In2Ga) 2.75 5.43 5.90 5.40 6.20 0.26", "In 17 (4 O, was 5 O) 2.86 173 -180 -178 -190 0.64", "O 134 (InGa3) 2.86 -2.05 -1.98 -1.86 -2.08 0.29", "O 82 (InGa2) 2.90 5.59 5.03 4.80 5.17 0.70", "O 86 (InGa2) 2.90 4.75 4.53 4.19 4.76 0.77", "O 152 (InGa2) 2.97 4.71 4.12 3.82 4.30 0.43", "O 145 (InGa2) 2.98 4.74 4.09 3.89 4.25 0.41", "O 87 (In2Ga) 2.99 5.19 5.43 4.96 5.69 0.19", "O 143 (In2Ga) 3.03 5.71 6.02 5.62 6.24 0.30", "Ga 62 (4 O) 3.04 -12.1 -14.7 -14.8 -15.3 0.88", "In 16 (5 O) 3.08 -187 196 193 206 0.87", "O 95 (In2Ga2) 3.11 2.98 3.23 3.04 3.37 0.36", "O 176 (InGa2) 3.14 4.23 3.72 3.48 3.94 0.95", "O 144 (InGa2, was In2Ga2) 3.20 1.29 4.15 3.88 4.32 0.40", "O 83 (Ga2) 3.29 -5.05 5.22 4.90 5.41 0.92", "Ga 36 (4 O) 3.40 12.3 24.9 25.1 25.7 0.86", "Ga 70 (4 O) 3.42 -17.1 -12.3 -12.2 -13.1 0.37", "Ga 39 (4 O) 3.52 -14.8 15.4 15.6 16.1 0.38", "Ga 63 (4 O) 3.59 22.5 -23.4 -23.4 -24.6 0.92", "Ga 28 (5 O) 3.61 16.8 23.1 23.1 23.7 0.59", "In 23 (6 O) 3.66 167 188 186 197 0.55", "O 106 (Ga2, was InGa2) 3.71 4.44 3.95 3.69 4.09 0.83", "Ga 65 (6 O) 3.76 16.2 16.4 16.5 16.7 0.15", "In 0 (6 O) 3.82 -180 -183 -180 -194 0.47", "O 150 (InGa3) 3.86 3.13 -2.77 -2.68 -2.83 0.72", "Ga 32 (5 O) 3.92 19.1 15.5 15.7 16.1 0.43", "O 166 (InGa2) 3.92 2.89 2.67 2.43 2.86 0.92", "O 122 (InGa2) 3.98 6.13 5.92 5.57 6.13 0.32"]}, "run_times": ["r²SCAN ground state, with core levels and field gradients, in VASP, 2 runs (180 to 181 atoms): 640 to 852 s each on 16 vCPUs (AMD EPYC, Intel Xeon).", "LAK ground state, with core levels and field gradients, in VASP (181 atoms): 912 s on 16 vCPUs (AMD EPYC).", "HSE06 ground state, with core levels and field gradients, in VASP (181 atoms): 3,579 s on 16 vCPUs (AMD EPYC)."]}